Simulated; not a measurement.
{"formula": "Na3NiCr3S8", "space_group": "R-3m", "property": "a calculation that gave no result", "of": {"calculation": "magnetocrystalline anisotropy", "settings": {"functional": "r2SCAN", "self-consistent": false}}, "method": {"name": "magnetocrystalline anisotropy, for the crystal as relaxed in r²SCAN", "program": "dft"}, "notes": ["The remaining notes are on the crystal's structure and ground state.", "r²SCAN can choose the wrong magnetic order, or give one to a crystal that really has none."], "caution": "The crystal's structure or ground state is in some doubt; see the notes after the results.", "structure": {"cell": {"a": 6.988, "c": 19.709}, "sites": [["Na", "9d", 0.5, 0, 0.5], ["Ni", "3a", 0, 0, 0], ["Cr", "9e", 0.5, 0, 0], ["S", "6c", 0, 0, 0.2659], ["S", "18h", 0.1608, 0.8392, 0.0636]], "relaxed_in": "r²SCAN", "starting_structure": "a calculated one from the Alexandria database"}, "ground_state": {"method": "r²SCAN", "program": "dft", "energy_above_hull_meV_per_atom": 40, "magnetic_order": "antiferromagnetic"}, "notes_on_the_results": {"notes": ["The anisotropy is not settled, since the spins' response to spin–orbit coupling comes out unstable. An unstable response may be the method's fault, or the calculated collinear order may be no minimum.", "The remaining notes are on the crystal's structure and ground state.", "In its magnetic order, a distortion strains the crystal by up to 0.2% and shifts atoms by up to 0.02 Å, which is averaged out in the structure that is given.", "Without a U, the gap in r²SCAN of a compound with moments on an open d shell can be several times too narrow."]}, "run_times": {"this_calculation": ["r²SCAN single point with force-theorem magnetic anisotropy, stopped by an error, 3 runs (30 atoms, 36 k-points, spin-polarised): 4.0 to 6.5 min each on 16 vCPUs (Intel Xeon), summing to 15 min."]}}